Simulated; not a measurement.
{"formula": "Sc2InS", "space_group": "R-3m", "property": "vacancy", "of": {"defect": "In vacancy", "charge": 0}, "method": {"name": "r²SCAN supercell, relaxed in a fixed cell", "program": "dft", "known_error": "In 25 pure metals the vacancy's energy was 0.3 eV from the measured one on average and up to 1.1 eV off; no alloy or metallic compound was checked, and of magnetic compounds only two oxides, whose O vacancies were 0.3 and 0.9 eV too high."}, "notes": ["It is in a supercell of 48 atoms that repeats every 10.6 Å.", "In the compound the chemical potential of In is at most its element's, and wherever it is lower, the vacancy costs less by as much."], "caution": "Some of these results are doubtful; see the notes after them.", "structure": {"cell": {"a": 3.573, "c": 22.65}, "sites": [["Sc", "6c", 0, 0, 0.2326], ["In", "3a", 0, 0, 0], ["S", "3b", 0, 0, 0.5]], "relaxed_in": "r²SCAN", "starting_structure": "a calculated one from the Alexandria database"}, "values": {"formation_energy_with_its_atom_put_in_its_element_eV": 2.32, "the_same_with_no_atom_moved_eV": 2.36, "element_as": "tetragonal In (space group I4/mmm)", "change_of_net_moment_muB": null}, "ground_state": {"method": "r²SCAN", "program": "dft", "energy_above_hull_meV_per_atom": 23, "magnetic_order": "none"}, "notes_on_the_results": {"notes": ["Relaxing moves the nearest atoms: 6 Sc by 0.04 Å inwards; 6 In by 0.03 Å outwards.", "A learned potential (PET-OMat) gave DFT its first guess, and found no other low minimum by pushing the atoms around this vacancy.", "It came out with a moment of 1.0 μB, which isn't settled, since r²SCAN gives false moments to some non-magnetic metals."]}, "run_times": {"this_property": ["The learned potential PET-OMat, relaxations of a supercell with a vacancy (47 atoms, 1 defect position): 25 s on 16 vCPUs (AMD EPYC).", "r²SCAN relaxation in a fixed cell, 2 runs (47 atoms, 16 k-points, 4 steps): 23 s and 27 s (spin-polarised) on 16 vCPUs (AMD EPYC).", "r²SCAN relaxation in a fixed cell (48 atoms, 16 k-points, 4 steps): 4 s on one H100 GPU.", "r²SCAN single point, 2 runs (47 atoms, spin-polarised): 4 s (16 k-points) and 9 s (160 k-points) on one H100 GPU.", "r²SCAN single point (47 atoms, 16 k-points, spin-polarised): 31 s on 16 vCPUs (AMD EPYC).", "r²SCAN single point, 3 runs: from 5 s (4 atoms, 192 k-points) to 91 s (47 atoms, 16 k-points, spin-polarised) on 4 vCPUs (Intel Xeon 6975P-C), summing to 2.0 min.", "Together these used 36 vCPU-minutes and 16 s of an H100.", "Its runs, timed or not, include those on the perfect crystal, but not any shared ones behind its element's energy."]}}